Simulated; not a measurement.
{"film": "amorphous In–Ga–Zn oxide (In:Ga:Zn = 1:3:6)", "defect": "a doubly ionised oxygen vacancy", "series": "Oxygen vacancies in whole cells of amorphous In–Ga–Zn oxides, from film to film", "method": "Plane-wave PAW DFT in our DFT code, at the one k-point (¼, ¼, ¼) and at the film's own fixed lattice. r²SCAN found the structures, with the middle of a smooth cutoff at 330 eV in the searches and then at 540 eV. HSE06, DD-PBE0 and HISS are single points at those structures, at 510 eV. DD-PBE0 has 1/ε∞ = 0.288 of exact exchange, by the film's calculated ε∞, and HISS is a double range-separated hybrid. An even number of electrons was relaxed without spin, and then tested for a lower magnetic state in r²SCAN, but not in the hybrids. \"HSE06, relaxed\" has each structure converged again in HSE06. The search alone was at the k-point (½, ½, ½). A site is named by the metals about its O in the perfect film. A vacancy's site is the O's place that is left over when all O are matched to those by the least movement. The vacancy was relaxed at every O, and again with each near O halfway into it. Further starts came from a learned potential, which relaxed nine hard shakes at every O, and annealed the 16 lowest sites for 16 ps at up to 900 K. The neutral vacancy was relaxed at every O and about the lowest ionised forms, with metals drawn together, but had no anneal of its own, which may raise the level. A neutral form counts only if it keeps its electrons, though one that gives them to the conduction band may lie lower. A minimum or a hop wasn't kept if its atoms that move over 0.5 Å (16 or more, for a neutral form) form a chain across the cell, and so join their own images. A glass can relax for good when it's disturbed. So at low or limiting minima the defect was undone and the film relaxed, and any gain of over 0.05 eV was added back there, and at each minimum that is nearer to that film than to the first. That test can miss a gain, so a low site may still owe some of its depth to one. It can also find a gain that a form hadn't taken, which puts that form too high. A vacancy's O was put back in its own place and in other holes, 24 of them for the lowest sites. A minimum's chain across the cell was counted from the first film. But once the search had ended, up to two refused minima of charge +2 were tested further, if they lay over 0.05 eV under the lowest and had no chain as counted from a film that had relaxed for good. Each was kept if it stayed that low after more tests for a gain, and also after allowing for its change against plain vacancies in a cell four times as large. A gain that those tests found was also added back at any kept minimum that is nearer to its film than to every earlier one. The table's energies are r²SCAN single points at 540 eV on the search's structures. An O's lowest minimum may also be one that the search for hops came upon, and the low sites were searched hardest. The cell's lowest were relaxed again at 540 eV. A linear fit of ours, of the hybrids' energies to interatomic distances, then picked any further minima of charge +2 that a hybrid might put under the lowest, and up to three of those were converged too. One was passed over if it lay in another relaxed film, or if its own or a neighbour's undoing showed a gain in r²SCAN, or by that fit one of over half its depth in a hybrid. No value is the fit's. A formation energy has the Fermi level at the same method's conduction edge, with the atoms at rest, counts O from ½O₂ and H from ½H₂, and has Kumagai and Oba's correction for a charge's images, as the mean over the cell's converged structures at that charge. The level is the Fermi level at which the lowest forms that were found at the two charges tie, wherever they lie in the cell. It's counted from that edge, so one in the gap is negative. Lengths, charges and harmonic wavenumbers are r²SCAN's. In, Ga and Zn count as bonded to O within 2.65, 2.35 and 2.5 Å, and to H within 2.45, 2.2 and 2.25. A bond to O is broken or made if it passes that by 0.15 Å on both sides.", "film's_making": "The film is modelled by 8 cubic, periodic and stoichiometric cells of 154 atoms, with no surface and no hydrogen of their own. A learned potential cooled each from a melt, at 10 K/ps from 1,900 to 700 K, at no pressure. r²SCAN relaxed the cells to zero pressure, though a cube keeps a shear stress of about 1 GPa, and aged them: it put a vacancy (neutral, and +2) or a proton at each O, or a hydride beside each metal atom, relaxed, undid that and relaxed again, and kept any form that was over 0.04 eV lower with no O–O or metal–metal bond. A wider search can still find lower ones. A sputtered or ALD film isn't made so, and its structure may differ.", "known_errors": "In six cells of different compositions, r²SCAN's search for the ionised vacancy went on with more starts at every O, about 65% more hops and a longer anneal at 1,000 K, which lowered the lowest site in two, by 0.05 and 0.15 eV (2 and 10% of the long-range barrier). None of those cells was of lowered density. A minimum that is nearer to several relaxed films than to the first takes the greatest of their gains, which may be too much. At the search's own sites every method takes r²SCAN's gain, which the lowest has in about a third of the cells. Some of a site's depth in a hybrid may be a gain of the film's that r²SCAN lacks. The remaining tests were of defects at single sites in such films. Forms in five compositions were relaxed again in cells eight times as large, in r²SCAN at the lower cutoff and with no new search. Some bare vacancies then gave their electrons to the band, and fell by 0.4 to 1.5 eV (30% of r²SCAN's gap or more), so the small cell can hold forms that a film wouldn't. They were all three neutral ones whose filled level lay within 0.3 eV of the conduction edge, three of 13 from there to 0.7, and seven of nine at +1 within 0.6, but none of 13 deeper forms. With electrons kept at the defect, 39 levels moved by 0.05 eV (root mean square; 4% of that gap), and 81 formation energies by 0.06, but 20 others, in which more than five atoms move over 0.5 Å, by 0.18 (15%). At the same structures, 16 r²SCAN levels differed in VASP by 0.04 eV, and 40 formation energies by 0.07 (root mean squares; 3 and 5% of the gap). From each method's conduction edge, 29 levels lay on average 0.57 eV higher in r²SCAN than in the RPA with G₀W₀'s edge, and 0.40 higher in HSE06 (19 and 14% of G₀W₀'s gap). DD-PBE0's and HISS's differed from the RPA's by 2 and 5% of it (root mean squares), though their gaps are 17% wider.", "lab_check": "We found no measured thermodynamic level or formation energy of this defect in an amorphous film, so those and their trends with composition are unchecked. In crystalline ZnO, each method makes the vacancy deep, with no stable +1 charge, as is observed. Its filled level's depth there was 32% (1.0 eV) less than its absorption peak's energy in HSE06, which misses our bar of 0.8 eV, and 9 to 11% less in DD-PBE0 and HISS. With no bar set, 53 neutral vacancies' filled levels in amorphous InGaZnO₄ were compared with the mean optical depths of states in two sorts of transistor, which were put down to vacancies only by comparison with DFT. On average HSE06's were 17 and 31% too shallow, DD-PBE0's 36 and 13% too deep, and HISS's within 15%. HSE06's gap of amorphous InGaZnO₄ is 21% under measured ones, and DD-PBE0's and HISS's are 8 to 9% over.", "cell": {"name": "cell 1", "atoms": "In7 Ga21 Zn42 O84", "side_Å": 12.53, "film's_density_g/cm³": 5.44, "defects_per_cm³": "5e+20"}, "table_in_r²SCAN": {"columns": "the O that was taken out and its metals; after a plain relaxation, the O whose place is vacant, the furthest move of an atom in Å and the energy; and the energy of the lowest minimum that was found with the first O's place vacant. Energies are in eV, over the table's lowest.", "rows": ["70 InZn3 70 1.0 2.15 1.51", "71 GaZn3 71 1.1 1.11 0.95", "72 GaZn3 72 1.0 0.68 0.58", "73 Ga2Zn 106 2.0 1.59 2.64", "74 GaZn2 74 0.8 2.50 2.45", "75 InZn3 75 0.7 1.37 1.34", "76 InGaZn2 76 1.0 2.33 2.10", "77 InGaZn2 77 0.4 2.44 2.44", "78 GaZn2 78 0.6 2.41 2.15", "79 Zn4 79 2.8 0.98 0.98", "80 In2Zn2 80 0.7 1.73 1.41", "81 In2GaZn 81 0.9 1.26 1.26", "82 GaZn2 82 1.1 0.95 0.95", "83 GaZn3 83 1.1 1.95 1.95", "84 GaZn3 84 0.7 2.32 2.27", "85 Ga3Zn 85 0.4 1.63 1.12", "86 InGaZn 86 1.1 1.91 1.51", "87 InGaZn 87 0.6 0.56 0.54", "88 Ga2Zn 88 0.6 1.32 0.55", "89 InGaZn2 89 0.8 2.04 1.19", "90 Ga2Zn 90 0.8 1.58 1.58", "91 GaZn2 91 0.7 2.25 1.84", "92 Ga2Zn2 88 1.5 1.66 0.61", "93 GaZn3 93 1.1 1.92 1.66", "94 Ga2Zn2 94 1.3 2.44 2.44", "95 Ga2Zn 95 1.2 1.28 1.28", "96 GaZn3 96 0.6 1.85 0.97", "97 Ga2Zn2 97 1.4 1.25 0.44", "98 Ga2 98 0.7 2.10 2.10", "99 Zn4 99 0.6 1.93 1.93", "100 InGaZn 100 1.5 1.99 1.99", "101 GaZn3 101 0.8 1.74 1.28", "102 GaZn3 102 1.0 2.11 1.90", "103 GaZn3 103 2.3 1.49 1.49", "104 InZn3 104 1.4 0.52 0.52", "105 Ga2Zn 105 1.1 1.85 1.85", "106 InGaZn 106 1.0 1.16 1.12", "107 In2GaZn 113 2.8 1.32 none", "108 GaZn2 108 1.1 2.50 1.99", "109 GaZn2 109 1.0 2.04 1.58", "110 GaZn3 110 0.8 1.15 0.52", "111 GaZn2 111 0.9 2.29 2.29", "112 Ga2Zn 145 2.6 0.49 0.77", "113 InGaZn 113 1.2 1.32 1.32", "114 In2Zn 114 1.0 2.30 2.30", "115 In2Zn 115 1.2 1.17 1.17", "116 InGaZn2 116 0.9 1.35 0.72", "117 Zn4 117 0.7 1.20 1.20", "118 InGaZn2 118 1.2 2.37 2.37", "119 GaZn3 119 1.3 1.16 1.16", "120 GaZn3 120 0.7 2.24 2.24", "121 InGaZn2 121 0.8 2.03 1.38", "122 GaZn2 122 1.1 1.09 0.64", "123 Zn3 123 1.1 0.81 0.81", "124 InGaZn2 124 0.9 1.68 1.49", "125 InGaZn 125 0.8 0.78 0.78", "126 GaZn3 126 1.1 1.67 1.67", "127 InZn3 127 0.9 2.23 2.23", "128 Ga2Zn 128 1.0 2.19 2.19", "129 Zn3 129 1.1 1.76 1.19", "130 InZn3 130 0.6 1.09 0.87", "131 GaZn3 131 0.8 1.87 1.82", "132 Ga2Zn 132 1.4 1.67 1.52", "133 InZn3 133 0.9 2.89 2.39", "134 GaZn3 134 0.6 1.37 0.77", "135 Ga2Zn 135 0.7 2.70 2.38", "136 Ga3Zn 136 1.1 0.82 0.44", "137 InGa2 137 1.4 2.93 2.93", "138 Ga2Zn2 134 2.8 1.37 2.28", "139 InGaZn 139 1.6 1.30 1.30", "140 InGaZn 140 1.3 1.68 1.68", "141 In2GaZn 116 1.6 1.35 1.63", "142 GaZn3 142 1.4 1.59 1.53", "143 Ga2Zn2 143 1.0 1.30 0.99", "144 GaZn3 144 0.6 2.09 2.05", "145 Zn3 145 0.6 0.51 0.49", "146 Zn3 146 1.2 1.15 0.00", "147 Ga2Zn2 147 0.5 3.19 3.11", "148 GaZn2 148 0.6 2.01 2.01", "149 InGaZn2 149 0.9 1.87 1.67", "150 In2Zn2 150 0.7 0.94 0.94", "151 Ga2Zn 151 0.9 2.46 2.42", "152 Zn4 152 1.4 0.71 0.62", "153 Zn4 153 1.3 0.76 0.63"], "after_a_plain_relaxation": {"mean_eV": 1.66, "standard_deviation_eV": 0.61, "mean_by_metals_eV": {"Zn3": "1.06 at 4 sites", "Zn4": "1.12 at 5 sites", "In2GaZn": "1.31 at 3 sites", "InGaZn": "1.34 at 8 sites", "GaZn3": "1.67 at 17 sites", "InZn3": "1.71 at 6 sites", "Ga2Zn": "1.72 at 10 sites", "Ga2Zn2": "1.87 at 6 sites", "GaZn2": "2.00 at 9 sites", "InGaZn2": "2.01 at 8 sites"}}}, "cell's_gap_eV": {"r²SCAN": 1.19, "HSE06": 2.36, "DD-PBE0": 3.43, "HISS": 3.23, "HSE06, relaxed": 2.4}, "lowest_at_charge_+2": [{"site": "O 146 (Zn3)", "its_metals_in_the_perfect_film_(and_how_many_O_each_has)": "Zn at 1.86 Å (4 O), Zn at 1.90 Å (4 O), Zn at 1.92 Å (4 O)", "film's_change": {"furthest_move": "O by 1.86 Å", "move_over_0.5_Å": "10 O, 9 Zn, 1 In and 1 Ga", "bonds_broken": "1 In–O, 2 Ga–O and 14 Zn–O", "bonds_made": "1 In–O, 1 Ga–O and 12 Zn–O"}, "atoms_within_3.5_Å_xyz": "Zn 0.47 -1.82 -0.01; O -0.14 -1.07 1.77; Zn -0.49 0.74 2.30; O -0.46 2.26 -1.22; O 2.05 -1.42 -1.10; Zn -0.89 0.95 -2.50; O -3.06 0.81 -0.32; O -0.58 -3.11 -0.90; O -1.70 2.22 1.76; O -1.86 -0.75 -2.70; Ga 1.24 3.00 -1.11; Ga 1.40 -1.65 2.73", "formation_energy_eV": {"r²SCAN": 2.62, "HSE06": 2.81, "DD-PBE0": 3.71, "HISS": 3.49, "HSE06, relaxed": 2.88}}, {"site": "O 146 (Zn3)", "its_metals_in_the_perfect_film_(and_how_many_O_each_has)": "Zn at 1.86 Å (4 O), Zn at 1.90 Å (4 O), Zn at 1.92 Å (4 O)", "film's_change": {"furthest_move": "O by 1.89 Å", "move_over_0.5_Å": "11 O, 9 Zn, 1 In and 1 Ga", "bonds_broken": "1 In–O, 2 Ga–O and 15 Zn–O", "bonds_made": "2 In–O, 1 Ga–O and 12 Zn–O"}, "atoms_within_3.5_Å_xyz": "Zn 0.50 -1.79 -0.02; O -0.12 -1.06 1.76; Zn -0.49 0.75 2.29; O -0.45 2.32 -1.26; O 2.10 -1.41 -1.11; Zn -0.89 0.94 -2.46; O -2.72 0.68 -0.37; O -0.55 -3.07 -0.92; O -1.71 2.24 1.78; O -1.86 -0.75 -2.75; Ga 1.24 3.04 -1.13; Ga 1.43 -1.64 2.72", "formation_energy_eV": {"r²SCAN": 2.63, "HSE06": 2.83, "DD-PBE0": 3.73, "HISS": 3.5, "HSE06, relaxed": 2.89}}], "lowest_at_charge_0,_from_204_starts": [{"site": "O 114 (In2Zn)", "trapped_electrons": {"in_a_bond_whose_level_is_mixed_with_r²SCAN's_highest_valence_state,_or_lies_under_it": "In with 3 O (and gains 0.76 e), Zn with 3 O (and gains 0.33 e)", "closest_of_those_metals": "In–Zn at 2.64 Å, against 3.23 in the perfect film"}, "film's_change": {"furthest_move": "Zn by 0.37 Å", "bonds_broken": "1 Zn–O"}, "atoms_within_3.5_Å_xyz": "Zn 0.64 -1.51 0.06; In -0.36 0.23 1.77; In 1.54 0.79 -1.70; O -0.29 0.16 -2.61; O 2.37 -0.98 -0.85; O -0.36 -2.69 -1.19; In -1.74 -1.26 -2.13; O -2.27 2.01 -0.65; O 1.60 -2.47 1.46; O 0.76 1.94 2.70; O -2.18 1.16 2.39; Zn -0.89 3.14 -1.19", "formation_energy_eV": {"r²SCAN": 2.76, "HSE06": 2.51, "DD-PBE0": 2.57, "HISS": 2.85, "HSE06, relaxed": 2.52}}, {"site": "O 86 (InGaZn)", "trapped_electrons": {"in_a_bond_whose_level_is_mixed_with_r²SCAN's_highest_valence_state,_or_lies_under_it": "In with 4 O (and gains 0.57 e), Ga with 3 O (and gains 0.59 e)", "closest_of_those_metals": "In–Ga at 2.75 Å, against 3.38 in the perfect film"}, "film's_change": {"furthest_move": "Ga by 0.37 Å"}, "atoms_within_3.5_Å_xyz": "Ga -0.03 1.37 0.62; In 1.63 -0.74 0.02; Zn -0.91 0.62 -2.17; O -0.85 2.21 -0.89; O 0.99 0.33 -2.69; O -1.60 1.70 1.74; O -2.53 -1.21 1.00; O 0.46 -2.66 1.26; Zn -1.43 -2.65 0.68; O 1.11 2.57 1.38; O 1.69 -2.22 -1.56; O -2.29 -0.59 -2.23; Zn -3.28 -0.47 -0.59; Zn -2.29 -0.09 2.53; O 3.33 0.34 -0.76", "formation_energy_eV": {"r²SCAN": 3.02, "HSE06": 2.82, "DD-PBE0": 2.88, "HISS": 3.16, "HSE06, relaxed": 2.82}}], "level_(+2/0)_from_the_conduction_edge_eV": {"r²SCAN": 0.07, "HSE06": -0.15, "DD-PBE0": -0.57, "HISS": -0.32, "HSE06, relaxed": -0.18}, "methods_agree_on_its_sign": false, "notes": ["The defect was undone at 34 minima of charge +2, and gains of up to 0.40 eV were added back at 21 of all 526."], "run_times": ["rough r²SCAN relaxations of a search, in our DFT code, 65 runs (153 atoms): 173 to 741 s each on 8 vCPUs (AMD EPYC).", "rough r²SCAN relaxations of a search, in our DFT code, 43 runs (153 to 154 atoms): 11 to 65 s each on one H200.", "relaxations with a learned potential, and not DFT, 2 runs (153 atoms): 47 to 61 s each on one shared H100.", "anneals by molecular dynamics, and relaxations with a learned potential, and not DFT, 2 runs (153 atoms): 335 to 336 s each on one shared H100.", "r²SCAN single points at the search's sites, with the search for lower states, in our DFT code, 6 runs (153 atoms): 43 to 92 s each on one H200.", "r²SCAN relaxation and single point, in our DFT code, 6 runs (153 to 154 atoms): 11 to 19 s each on one H200.", "single points in HSE06, DD-PBE0, HISS, with the search for lower states, in our DFT code, 11 runs (153 to 154 atoms): 34 to 61 s each on one H200.", "HSE06 relaxation and single point, in our DFT code, 6 runs (153 to 154 atoms): 18 to 32 s each on one H200.", "single points in r²SCAN, HSE06, DD-PBE0, HISS, with the search for lower states, in our DFT code (154 atoms): 99 s on one H200.", "single points in HSE06, with the search for lower states, in our DFT code (154 atoms): 35 s on one H200.", "the whole cell's rough r²SCAN force constants, by finite differences, in our DFT code, 8 runs (153 atoms): 100 to 148 s each on one H200.", "r²SCAN saddle search and single point, in our DFT code, 5 runs (153 atoms): 13 to 24 s each on one H200.", "HSE06 saddle search and single point, in our DFT code, 5 runs (153 atoms): 28 to 67 s each on one H200.", "the molecule O₂ in each method, in our DFT code (2 atoms): 270 s on 8 vCPUs (AMD EPYC)."]}